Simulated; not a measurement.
{"material": "amorphous SiO₂/largely crystalline HfO₂ with an oxide layer of 75% Zr and 25% La", "family": "dipole layers between amorphous silica and largely crystalline hafnia", "design": {"dopant": "La", "codopant": "Zr", "share": 75}, "added_cations_1e14_per_cm2": {"La": 1.81, "Zr": 5.44}, "method": "Learned potentials made this structure. NEP89 quenched the two films, and PET-MAD relaxed them, and then, with every mass set to 25 u, melted the middle of the stack at 5000 K, held it at 3200 K for 4.5 ps, cooled it to 1400 K in 9 ps and then to 100 K, and relaxed it. r²SCAN at 500 eV (PAW, Γ point, dipole correction) then relaxed it for up to 12 steps, towards 0.12 eV/Å. Atoms tagged 0 stayed where the potentials put them, and those tagged 2 moved as one body. The undoped stacks' and crystalline oxides' values were calculated beforehand in the DFT code, with the same PAW files. A threshold shift is the vacuum step of a blank, which is the same stack with a layer of HfO₂, less this stack's.", "check_against_measurements": "This method missed its check: for six elements, differences between mean shifts were 0.32 V off, where 0.25 was allowed and predicting no change gives 0.44. That supports a large change's direction, and not its size. The other quantities are unchecked. No measured shift was compared for Zr.", "limits": "There is no silicon channel, gate metal or fixed charge, and the layer was put at the interface by hand. The potentials have no explicit long-range electrostatics. PET-MAD's energies favour large dipoles more than r²SCAN's do, so it probably exaggerates differences between layers. The slab's free faces can set its gap. The melt's height is fixed by an assumed volume for each oxide, which the added thickness mostly repeats.", "note": "This is one small glass. Its step scatters from glass to glass by 0.6 to 1.2 V, depending on the layer, so only the mean of many is a prediction. A state's shares are as the DFT code divides it among the atoms, and another division would give other shares.", "zero_of_the_shifts": "The blank only adds HfO₂ to HfO₂, which should shift nothing, yet its vacuum step lies 0.26 ± 0.05 V from that of the stack with no layer, for an unknown cause. So the zero of these shifts is unsure by about that much, and those from the blank were mostly more negative than the measured ones. This layer's mean shift is negative from the blank and positive from the stack with no layer, so the calculation doesn't show which way it moves a threshold.", "threshold_shift_of_all_cells_V": {"mean": -0.254, "standard_error": 0.067, "cells": 128, "mean_from_the_stack_with_no_layer": 0.01}, "r2SCAN": {"vacuum_step_hafnia_less_silica_eV": -1.435, "slab_gap_eV": 4.274, "highest_filled_state_shares": {"O": 0.95, "Si": 0.01, "Hf": 0.02, "Zr": 0.02, "La": 0.01}, "lowest_empty_state_shares": {"O": 0.38, "Si": 0.0, "Hf": 0.44, "Zr": 0.18, "La": 0.01}, "threshold_shift_V": 0.701, "largest_force_left_eV_per_angstrom": 0.083, "dopants": {"La": {"effective_coordination_number": 5.93, "oxygen_bond_angstrom": 2.455, "share_of_its_oxygens_on_Si": 0.33, "share_of_its_oxygens_on_Hf": 0.58}, "Zr": {"effective_coordination_number": 5.46, "oxygen_bond_angstrom": 2.1, "share_of_its_oxygens_on_Si": 0.26, "share_of_its_oxygens_on_Hf": 0.63}}, "Si_O_Si_bridges": 43, "oxygens_on_one_Si": 10, "O_O_bonds": 0}, "structure_from_the_learned_potentials": {"cell_angstrom": [10.5, 10.5, 30.0], "elements": "O O Si O O O O O O O Si O O O Si Si O O Si Si O O Si Si O O Si O Si Si O Si Si Si Si Si O Si Si O Si O Si O O O O O Si O O O O O O Si O O O O O O O Si O O Si O O O O O O Hf Hf Hf O O O Hf O O O O O Hf O O O Hf Hf Hf O O O Hf O O O O O Hf O O O O O O O Hf O O O O Hf O Hf O O Hf Hf O O O Hf O O O O O Hf O Hf Hf Hf Hf O Hf O O O Hf O Hf O O O Zr Zr O Zr O La Zr O O La Zr O O Zr O O O O O O", "tags": "10100010110100101111011010000011100011111111101011110000100000100001011122112221211122111112122221211212212122121111121221112222222111121112222111111111111111111111111", "positions_angstrom": [[8.444, 8.929, 10.313], [10.096, 2.97, 6.421], [0.972, 9.772, 11.602], [10.276, 7.886, 8.544], [8.275, 9.634, 7.901], [0.673, 5.413, 7.662], [8.176, 4.665, 10.801], [6.567, 9.819, 5.756], [1.225, 6.479, 10.104], [0.607, 0.688, 12.305], [7.968, 6.648, 6.77], [4.215, 3.986, 13.521], [10.433, 0.871, 7.965], [6.603, 4.826, 8.762], [6.196, 7.457, 12.251], [10.237, 1.318, 6.411], [5.498, 4.326, 11.159], [9.125, 8.975, 15.115], [9.624, 1.384, 12.525], [1.367, 5.578, 11.418], [8.426, 7.992, 5.914], [4.075, 0.319, 10.641], [4.577, 4.066, 15.095], [3.906, 7.888, 8.32], [2.459, 9.189, 11.924], [9.047, 0.356, 5.786], [1.273, 0.52, 8.796], [5.052, 3.951, 6.94], [8.095, 9.594, 6.288], [8.754, 8.41, 8.852], [2.958, 5.212, 11.582], [3.91, 9.286, 11.139], [3.496, 1.769, 10.178], [2.573, 0.771, 6.256], [4.541, 2.48, 7.391], [5.128, 10.182, 6.421], [5.783, 6.459, 13.414], [8.082, 9.587, 16.168], [8.646, 9.18, 11.881], [7.597, 8.237, 12.63], [6.675, 5.138, 10.374], [5.029, 8.652, 12.134], [4.095, 4.098, 11.936], [3.505, 2.672, 11.483], [0.946, 6.409, 12.706], [2.347, 10.496, 7.692], [6.68, 10.416, 15.791], [4.578, 6.407, 8.171], [9.497, 3.767, 10.474], [7.491, 8.472, 17.225], [6.444, 6.693, 10.823], [9.32, 2.361, 11.264], [7.896, 7.128, 8.339], [5.435, 1.147, 7.103], [3.135, 2.264, 6.595], [9.962, 4.317, 7.383], [8.502, 0.206, 12.336], [4.354, 2.448, 8.998], [2.32, 7.533, 8.081], [6.473, 6.124, 6.413], [8.878, 5.3, 6.66], [1.109, 0.936, 5.576], [4.007, 8.386, 9.828], [0.96, 6.769, 8.556], [9.624, 3.639, 8.83], [4.681, 8.892, 7.306], [5.628, 5.337, 7.563], [1.967, 1.723, 9.615], [3.78, 10.468, 5.497], [10.244, 8.763, 12.158], [1.036, 1.272, 16.292], [0.89, 9.944, 9.977], [5.796, 5.683, 22.492], [7.051, 2.181, 24.074], [0.805, 5.395, 17.053], [8.522, 0.659, 19.141], [8.519, 5.685, 22.679], [5.797, 2.181, 22.492], [5.759, 0.432, 24.449], [0.404, 8.993, 20.368], [5.757, 7.438, 24.448], [9.352, 9.22, 19.051], [4.747, 2.643, 18.431], [8.644, 6.267, 14.45], [0.504, 3.933, 24.44], [9.635, 7.433, 22.967], [5.499, 7.633, 15.622], [10.308, 7.29, 17.332], [7.616, 5.291, 19.662], [5.756, 2.027, 20.261], [3.16, 7.671, 19.123], [7.053, 9.18, 24.074], [4.633, 0.434, 20.854], [3.271, 2.184, 22.688], [5.799, 9.178, 22.49], [9.634, 3.933, 22.966], [0.505, 0.432, 24.441], [4.588, 7.543, 20.908], [8.521, 9.182, 22.68], [4.868, 3.924, 20.728], [7.79, 5.745, 17.225], [4.383, 7.436, 22.978], [1.367, 8.571, 14.683], [8.2, 7.431, 24.497], [2.946, 3.933, 24.5], [7.33, 0.285, 20.739], [5.758, 3.935, 24.449], [2.015, 4.03, 20.46], [8.198, 3.933, 24.492], [1.796, 9.182, 24.074], [9.984, 3.927, 20.889], [0.504, 7.433, 24.441], [4.138, 0.332, 16.776], [3.215, 8.095, 16.979], [5.932, 5.961, 20.393], [10.009, 5.336, 18.761], [0.666, 2.34, 20.321], [0.547, 5.677, 22.484], [9.874, 2.207, 18.697], [1.797, 5.681, 24.072], [7.052, 5.683, 24.073], [1.812, 7.417, 20.691], [7.527, 2.611, 19.588], [10.159, 0.505, 20.738], [9.634, 0.434, 22.968], [3.269, 9.186, 22.688], [2.945, 0.434, 24.503], [3.27, 5.685, 22.686], [0.544, 2.181, 22.486], [8.2, 0.432, 24.495], [4.385, 0.434, 22.979], [1.79, 9.249, 18.972], [8.601, 7.142, 18.596], [9.676, 2.063, 16.015], [5.939, 9.344, 20.432], [4.385, 3.936, 22.977], [4.802, 8.861, 18.844], [3.425, 4.235, 19.04], [1.068, 6.055, 15.252], [0.546, 9.178, 22.486], [8.517, 2.182, 22.68], [1.798, 2.183, 24.072], [2.943, 7.433, 24.501], [0.705, 5.667, 20.41], [9.768, 7.266, 20.69], [9.001, 0.249, 16.951], [6.176, 4.273, 15.29], [10.339, 7.29, 14.163], [6.925, 6.138, 15.351], [7.048, 7.702, 19.945], [2.725, 1.808, 17.231], [9.984, 3.919, 16.587], [3.277, 7.109, 14.597], [5.168, 9.07, 16.925], [6.426, 0.503, 18.445], [7.755, 2.567, 16.847], [0.861, 9.283, 16.745], [5.921, 1.672, 16.817], [4.571, 5.89, 18.914], [9.517, 1.969, 14.033], [8.473, 3.974, 18.356], [4.28, 2.615, 15.801], [2.241, 3.782, 17.411], [3.765, 5.273, 15.742], [2.043, 5.937, 18.673], [2.192, 1.72, 19.147], [0.364, 4.335, 11.138]]}, "structure_after_r2SCAN": {"cell_angstrom": [10.5, 10.5, 30.0], "elements": "O O Si O O O O O O O Si O O O Si Si O O Si Si O O Si Si O O Si O Si Si O Si Si Si Si Si O Si Si O Si O Si O O O O O Si O O O O O O Si O O O O O O O Si O O Si O O O O O O Hf Hf Hf O O O Hf O O O O O Hf O O O Hf Hf Hf O O O Hf O O O O O Hf O O O O O O O Hf O O O O Hf O Hf O O Hf Hf O O O Hf O O O O O Hf O Hf Hf Hf Hf O Hf O O O Hf O Hf O O O Zr Zr O Zr O La Zr O O La Zr O O Zr O O O O O O", "tags": "10100010110100101111011010000011100011111111101011110000100000100001011122112221211122111112122221211212212122121111121221112222222111121112222111111111111111111111111", "positions_angstrom": [[8.49, 8.947, 10.319], [10.096, 2.97, 6.421], [1.029, 9.752, 11.56], [10.276, 7.886, 8.544], [8.275, 9.634, 7.901], [0.673, 5.413, 7.662], [8.196, 4.661, 10.802], [6.567, 9.819, 5.756], [1.21, 6.481, 10.101], [0.709, 0.693, 12.237], [7.968, 6.648, 6.77], [4.281, 4.18, 13.481], [10.433, 0.871, 7.965], [6.603, 4.826, 8.762], [6.299, 7.47, 12.197], [10.237, 1.318, 6.411], [5.504, 4.379, 11.116], [9.505, 9.139, 14.882], [9.737, 1.391, 12.469], [1.343, 5.57, 11.409], [8.426, 7.992, 5.914], [4.135, 0.327, 10.655], [5.035, 4.116, 14.902], [3.906, 7.888, 8.32], [2.514, 9.176, 11.879], [9.047, 0.356, 5.786], [1.273, 0.52, 8.796], [5.052, 3.951, 6.94], [8.095, 9.594, 6.288], [8.754, 8.41, 8.852], [2.943, 5.223, 11.541], [3.96, 9.286, 11.126], [3.519, 1.769, 10.195], [2.573, 0.771, 6.256], [4.541, 2.48, 7.391], [5.128, 10.182, 6.421], [5.937, 6.401, 13.316], [8.502, 9.778, 15.94], [8.745, 9.18, 11.892], [7.636, 8.294, 12.62], [6.712, 5.158, 10.356], [5.051, 8.602, 12.142], [4.106, 4.15, 11.887], [3.56, 2.684, 11.502], [0.85, 6.362, 12.681], [2.347, 10.496, 7.692], [7.13, 10.644, 15.574], [4.578, 6.407, 8.171], [9.512, 3.756, 10.463], [7.922, 8.726, 17.064], [6.524, 6.732, 10.761], [9.343, 2.332, 11.212], [7.896, 7.128, 8.339], [5.435, 1.147, 7.103], [3.135, 2.264, 6.595], [9.962, 4.317, 7.383], [8.614, 0.21, 12.361], [4.354, 2.448, 8.998], [2.32, 7.533, 8.081], [6.473, 6.124, 6.413], [8.878, 5.3, 6.66], [1.109, 0.936, 5.576], [4.061, 8.39, 9.818], [0.96, 6.769, 8.556], [9.624, 3.639, 8.83], [4.681, 8.892, 7.306], [5.628, 5.337, 7.563], [1.987, 1.703, 9.64], [3.78, 10.468, 5.497], [10.331, 8.757, 12.123], [1.475, 1.412, 16.102], [0.924, 9.911, 9.938], [6.32, 5.848, 22.266], [7.574, 2.346, 23.847], [1.303, 5.478, 16.841], [9.002, 0.826, 18.881], [9.043, 5.85, 22.452], [6.32, 2.347, 22.265], [6.282, 0.598, 24.222], [0.918, 9.168, 20.139], [6.281, 7.603, 24.221], [9.954, 9.317, 18.724], [5.289, 2.87, 18.18], [8.843, 6.361, 14.408], [1.028, 4.099, 24.213], [10.159, 7.599, 22.74], [6.036, 7.86, 15.379], [10.649, 7.314, 16.665], [8.112, 5.419, 19.536], [6.263, 2.176, 19.987], [3.672, 7.836, 18.87], [7.577, 9.345, 23.847], [5.162, 0.595, 20.624], [3.795, 2.35, 22.461], [6.323, 9.344, 22.263], [10.157, 4.099, 22.739], [1.028, 0.598, 24.214], [5.107, 7.706, 20.684], [9.044, 9.348, 22.453], [5.362, 4.086, 20.494], [8.098, 5.872, 17.099], [4.907, 7.602, 22.751], [1.74, 8.588, 14.56], [8.724, 7.597, 24.27], [3.469, 4.099, 24.273], [7.88, 0.335, 20.47], [6.281, 4.101, 24.222], [2.501, 4.224, 20.221], [8.722, 4.099, 24.265], [2.319, 9.348, 23.847], [10.474, 4.103, 20.605], [1.027, 7.599, 24.214], [4.617, 0.515, 16.61], [3.727, 8.242, 16.755], [6.41, 6.099, 20.176], [10.469, 5.672, 18.535], [1.177, 2.505, 20.103], [1.07, 5.843, 22.257], [10.409, 2.349, 18.467], [2.321, 5.846, 23.846], [7.576, 5.849, 23.846], [2.336, 7.595, 20.456], [8.102, 2.732, 19.506], [10.669, 0.656, 20.501], [10.158, 0.6, 22.741], [3.792, 9.351, 22.461], [3.468, 0.599, 24.276], [3.793, 5.85, 22.46], [1.067, 2.347, 22.259], [8.724, 0.597, 24.268], [4.908, 0.6, 22.752], [2.288, 9.405, 18.717], [9.01, 7.308, 18.318], [10.111, 2.23, 15.877], [6.435, 9.478, 20.213], [4.909, 4.101, 22.75], [5.308, 9.03, 18.613], [3.927, 4.397, 18.806], [1.752, 5.993, 15.05], [1.069, 9.344, 22.259], [9.04, 2.348, 22.453], [2.321, 2.348, 23.845], [3.467, 7.599, 24.274], [1.205, 5.871, 20.183], [10.285, 7.467, 20.527], [9.456, 0.405, 16.735], [6.663, 3.998, 14.977], [10.646, 7.281, 14.318], [7.136, 6.094, 15.245], [7.533, 7.833, 19.674], [3.176, 1.935, 17.014], [10.42, 4.092, 16.443], [3.734, 7.208, 14.494], [5.659, 9.266, 16.692], [6.906, 0.78, 18.227], [8.258, 2.727, 16.811], [1.266, 9.446, 16.539], [6.386, 1.933, 16.526], [5.054, 6.055, 18.699], [9.741, 2.061, 13.946], [9.007, 4.128, 18.275], [4.611, 2.708, 15.589], [2.761, 3.94, 17.168], [4.75, 5.465, 15.716], [2.52, 6.116, 18.43], [2.731, 1.931, 18.96], [0.396, 4.293, 11.103]]}, "run_times": ["melt and quench of 2 cells with the learned potential PET-MAD, 64 runs (167 atoms): 2,457 to 5,868 s each on 4 vCPUs (AMD EPYC, Intel Xeon).", "r²SCAN relaxation, 128 runs (167 atoms): 83 to 925 s each on 16 vCPUs (AMD EPYC, Intel Xeon).", "HSE06 single point, 4 runs (167 atoms): 431 to 597 s each on 16 vCPUs (AMD EPYC)."]}